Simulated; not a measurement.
{"formula": "Ra2SbCl", "space_group": "R-3m", "property": "refractive index and optical absorption", "method": {"name": "r²SCAN+rVV10 by independent particles, moved to HSE06's gap, without excitons, local fields, phonons or spin–orbit coupling", "program": "dft", "known_error": "In our tests on 54 crystals with direct gaps over 1.2 eV, it missed the refractive index measured below the gap by 3% on average, while Abbe numbers were about a quarter too high, and absorption near the edge was often only half the measured."}, "notes": ["If p, d or f levels of Sb form a band edge, spin–orbit coupling mixes them, which can brighten a weak or forbidden transition, though not one that parity forbids, and can shrink the spread between polarisations.", "The onsets share the error of HSE06's gap. In our tests on 150 semiconductors to which it gave 1 to 4 eV, HSE06 missed the measured gap by 0.3 eV on average, and was up to about 1 eV too narrow in ionic ones.", "Coordinates of k are in the reciprocal axes of the conventional cell.", "The remaining notes are on the crystal's structure and ground state.", "Nearly all the compounds of Ra from which the hull is built are copies of like elements' compounds, so a missing competing phase is likelier than usual.", "The gap in r²SCAN+rVV10 is typically 20 to 30% too narrow, by our tests.", "With spin–orbit coupling a gap in r²SCAN+rVV10 is usually too narrow, so it needn't be nearer the real one than the gap without."], "caution": "Some of these results are doubtful; see the notes after them.", "values": {"refractive_index_at_long_wavelengths": 2.52, "electronic_permittivity": 6.34, "refractive_index_at_589_nm": 2.94, "refractive_index_at_589_nm_by_polarisation": {"across c": 2.92, "along c": 3.01}, "birefringence_at_long_wavelengths": 0.022, "birefringence_at_589_nm": 0.088, "abbe_number": null, "onset_of_direct_absorption_at_1_per_μm_eV": 1.63, "onset_above_band_gap_eV": 0.05, "onset_of_direct_absorption_at_10_per_μm_eV": 2.0, "direct_absorption_at_589_nm_per_μm": 12, "efficiency_of_an_ideal_solar_cell_0.5_μm_thick_by_direct_absorption_percent": 28.8}, "structure": {"cell": {"a": 5.156, "c": 22.005}, "sites": [["Ra", "6c", 0, 0, 0.2493], ["Sb", "3a", 0, 0, 0], ["Cl", "3b", 0, 0, 0.5]], "relaxed_in": "r²SCAN+rVV10", "starting_structure": "a guess, made by putting other elements into a structure that a learned potential had relaxed, and scaling its cell"}, "ground_state": {"method": "r²SCAN+rVV10", "program": "dft", "energy_above_hull_meV_per_atom": 39, "magnetic_order": "none"}, "notes_on_the_results": {"notes": ["Every transition is moved up by 0.36 eV, which makes the least direct gap 1.62 eV, as in HSE06. The band gap in HSE06 is 1.58 eV, and without phonons nothing is absorbed between the two.", "The transition across r²SCAN+rVV10's least direct gap, at the zone-boundary point k = (0, 0.5, 1), is weak: its Kane energy 2|p|²/m is 0.74 eV, as a mean over polarisations (1.1 across c and 0.00 along c). No transition at that point up to 3.0 eV higher has a mean Kane energy of 1 eV.", "Some polarisation reaches 1 per μm at 1.62 eV, and at 1.73 eV all of them do, a spread of 0.11 eV. By axis, it is first reached at 1.62 eV across c and 1.73 eV along c.", "Up to 9 eV, the mean ε₂, smoothed by 0.1 eV, has peaks of 5.2 at 3.3 eV, 5.9 at 3.9 eV, 7.5 at 5.5 eV and 2.1 at 8.2 eV.", "Light of 589 nm lies above the direct gap, so the index there is the real part of a complex one, which we haven't tested and which can change fast with the wavelength. The mean index doesn't rise from 656 nm to 486, where it is 2.99 and 2.83, so it has no Abbe number.", "Sunlight (AM1.5G) offers 26.3 mA/cm² above the band gap of 1.58 eV, of which a film 500 nm thick on a mirror, with no reflection at its front, absorbs 24.5. With only the radiative loss of a perfect absorber with that gap, a film's efficiency would be 28.8%.", "Spin–orbit coupling, which is left out, narrows the least direct gap by 0.10 eV, and may move the onsets by as much."]}, "run_times": {"this_property": ["HSE06 single point with band energies (4 atoms, 108 k-points, bands at 3 k-points): 27 s on 16 vCPUs (Intel Xeon).", "r²SCAN+rVV10 single point with independent-particle optics, 2 runs (4 atoms, 108 k-points): 13 s (1 k-point for the optics, 18 empty bands) and 5.1 min (39 empty bands, k·p interpolation between the k-points) on 4 vCPUs.", "Together these used 28 vCPU-minutes."]}}